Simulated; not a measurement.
{"formula": "AgIn2PSe2", "space_group": "I-4m2", "property": "point defect", "of": {"defect": "Sr on Ag's site"}, "method": {"name": "HSE06 supercell at one k-point, with the atoms held where r²SCAN+rVV10 left them after a search in PBEsol, and corrected for its size", "program": "VASP 6.6.1, with our DFT code for the band gap and the permittivities, and pydefect 0.10.1 for the correction", "known_error": "Twenty donors' levels were 0.13 eV from measured ones on average, but the eight deeper than 0.1 eV were 0.3 off and the worst 1.2."}, "notes": ["Charges from +1 to −1 were calculated, in a supercell of 54 atoms whose images lie 12.5 Å apart. There, at one mean-value k-point, away from Γ, VASP relaxed eleven defect structures with PBEsol, and then, with r²SCAN+rVV10, the best at each charge that the defect held. A relaxation stops, often at its first step in the second functional, once it is predicted to gain under 4 meV more in the first or 8 meV in the second, and that gain is counted. One that runs out of steps may have up to 50 meV left. The size correction (after Kumagai and Oba) uses a static permittivity of 10.1 to 11.3 by axis, from our DFT code's perturbation theory with r²SCAN. That functional gives this crystal a direct gap of only 0.37 eV, so the permittivity is a rough one, from a coarse k-mesh that avoids the points of high symmetry.", "Only the nearest neighbours are listed, so longer bonds may be left out.", "A shallow level's depth isn't the hybrid's own, since the model takes its mass and permittivity from the study in r²SCAN.", "The remaining notes are on the crystal's structure and ground state.", "r²SCAN+rVV10 puts Cu's and Ag's filled d levels too high, so such a compound's gap is typically 0.6 to 1.1 eV too narrow, and can close."], "caution": "Some of these results are doubtful; see the notes after them.", "values": {"host_band_gap_eV": 0.86, "stable_charges": [1, 0], "transition_levels": [{"charges": "+1/0", "above_valence_band_eV": 0.85, "below_conduction_band_eV": 0.01, "kind": "shallow donor"}]}, "structure": {"cell": {"a": 4.18, "c": 18.456}, "sites": [["Ag", "2a", 0, 0, 0], ["In", "4e", 0, 0, 0.3289], ["P", "2c", 0, 0.5, 0.25], ["Se", "4f", 0, 0.5, 0.5865]], "relaxed_in": "r²SCAN+rVV10", "starting_structure": "a calculated one, made by putting other elements into a structure from the Materials Project or the Crystallography Open Database and relaxing it with the learned potential PET-OMat"}, "ground_state": {"method": "r²SCAN+rVV10", "program": "our DFT code", "energy_above_hull_meV_per_atom": 16, "magnetic_order": "none"}, "notes_on_the_results": {"notes": ["VASP then ran HSE06 on two of the defect's structures and on the perfect cell, with the atoms held. Those are the states that were stable in r²SCAN or might become so, and the hybrid hasn't tested any other charge. The valence-band top is the perfect cell's highest level, moved by r²SCAN's step from its k-point to the true top, and the gap of 0.9 eV is HSE06's by our DFT code.", "As the Fermi level rises through the gap, the defect's charge goes from +1 to 0. (+1/0) is shallow: no deeper state of its electron was found, and a hydrogen-like model with a calculated band mass of 0.088 free-electron masses binds it by roughly 0.01 eV. No negative state was found to be stable in the gap.", "Counting from the valence-band top, the study from r²SCAN+rVV10's energies, in the same gap, has (+1/0) shallow, about 0.01 eV from the conduction-band bottom by a hydrogen-like model.", "At a charge of +1, it has 4 Se at 2.85 to 2.91 Å, where Ag had 4 Se at 2.63 Å.", "In HSE06 some of the charge is in a band at a charge of 0, so that state is left out.", "At a charge of −1 the extra electrons spread widely from each of the search's usual starting structures that settled in PBEsol, whose conduction band lies too low. So four distorted starting structures were relaxed again at a k-point where that band lies 0.72 eV higher. The lowest structure that kept those electrons localised was relaxed in r²SCAN+rVV10 at the usual k-point, and kept them there too.", "These further numbers aren't settled. A state at a charge of 0 isn't counted, since some of the charge is in a band. If it is counted, then by HSE06's own states, at +1 and 0, (+1/0) lies 0.88 eV inside the conduction band. The energy of so spread an electron depends on the cell. At its one k-point, the perfect crystal's lowest empty level lies 1.13 eV above the conduction-band bottom, and the electron gains up to 0.09 eV by exchange with itself."]}, "run_times": {"this_property": ["Our DFT code, r²SCAN single point, 2 runs (6 atoms): 8 s (64 k-points) and 12 s (243 k-points) on 4 vCPUs (AMD EPYC).", "Our DFT code, r²SCAN single point with band energies, 4 runs (6 atoms): from 8 s (147 k-points, bands at 4 k-points) to 20 s (144 k-points, bands at 92 k-points) on 4 vCPUs (AMD EPYC), summing to 49 s.", "Our DFT code, HSE06 single point, 2 runs (6 atoms, 147 k-points): 35 to 42 s each on 16 vCPUs (AMD EPYC).", "Our DFT code, r²SCAN DFPT permittivity and Born charges with their ground state (6 atoms, 64 k-points): 3.1 min on 4 vCPUs (AMD EPYC).", "Our DFT code, r²SCAN DFPT Γ-point phonons with their ground state (6 atoms, 64 k-points): 12 min on 4 vCPUs (AMD EPYC).", "pydefect, finite-size charge corrections, 12 runs: 2 to 3 s each on 4 vCPUs (AMD EPYC), summing to 25 s.", "Its runs, timed or not, include those on the perfect crystal, and the semilocal search for the defect's structures."]}}